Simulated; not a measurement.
{"formula": "BiS2", "space_group": "C2/m", "property": "band gap under pressure", "method": {"name": "r²SCAN+rVV10, from cells of slightly less and more volume with the shape and atoms relaxed, at 0 K", "program": "dft", "known_error": "In our tests of r²SCAN on nine mostly stiff crystals without moments, the gap's dE/d ln V was on average 1.0 eV from the measured one and its dE/dP 7 meV per GPa, though a soft crystal's error per GPa can be many times that."}, "notes": ["Its molecules, chains or layers are only weakly bound to one another, so the modulus, and any slope per GPa, is rough.", "The slopes leave out spin–orbit coupling, which can change them.", "The remaining notes are on the crystal's structure and ground state.", "A crystal with this formula and space group has been made, but this one began from another, predicted structure, and needn't have the same arrangement of atoms.", "Without spin–orbit coupling, the gap in r²SCAN+rVV10 of a compound of Pb, Bi or Po can be far wider than the real one, as it is in PbTe and Bi₂Te₃.", "With spin–orbit coupling a gap in r²SCAN+rVV10 is usually too narrow, so it needn't be nearer the real one than the gap without."], "caution": "Some of these results are doubtful; see the notes after them.", "values": {"gap_slope_with_pressure_meV_per_GPa": -65.6, "gap_slope_with_log_volume_eV": 1.55, "least_direct_gap_slope_with_log_volume_eV": null, "hydrostatic_bulk_modulus_GPa": 23.6}, "measured": ["Measured on BiS2 (monoclinic high-pressure phase, C2/m): bulk modulus 35.5 GPa (powder XRD in diamond anvil cell)."], "structure": {"cell": {"a": 14.992, "b": 4.052, "c": 5.616, "beta": 110.62}, "sites": [["Bi", "4i", 0.1539, 0, 0.0991], ["S", "4i", 0.2122, 0, 0.7136], ["S", "4i", 0.4789, 0, 0.1613]], "relaxed_in": "r²SCAN+rVV10", "starting_structure": "a calculated one from the Alexandria database"}, "ground_state": {"method": "r²SCAN+rVV10", "program": "dft", "energy_above_hull_meV_per_atom": 48, "band_gap_eV": 1.33, "band_gap_with_spin_orbit_eV": 1.08, "magnetic_order": "none"}, "notes_on_the_results": {"notes": ["With 2% less and more volume (steps of 0.02 in ln V), and the shape and atoms relaxed, the pressure changes by +0.51 and −0.43 GPa, which is a bulk modulus of 23.6 GPa. Each 1% of volume changes a by 0.34%, b by 0.12% and c by 0.36%, and the angles too.", "The r²SCAN+rVV10 gap changes by −33 meV when squeezed and by +29 meV when stretched, so dE/d ln V is 1.55 eV and dE/dP is −65.6 meV per GPa.", "The least direct gap changes by −22 meV when squeezed and by −10 meV when stretched. Those make no single slope. The squeezed side alone gives a dE/d ln V of 1.11 eV and the stretched side −0.50, and neither counts as a result.", "The remaining notes are on the crystal's structure and ground state.", "Another structure of this formula, one from the Materials Project in space group C2/m too but with its atoms arranged differently, lies 36 meV per atom below the crystal."]}, "run_times": {"this_property": ["r²SCAN+rVV10 relaxation in a fixed cell, 7 runs (6 atoms, 243 k-points): from 6 s (1 step) to 17 s (7 steps) on 16 vCPUs (AMD EPYC), summing to 90 s.", "r²SCAN+rVV10 single point with band energies, 3 runs (6 atoms): from 9 s (64 k-points, bands at 66 k-points) to 10 s (72 k-points, bands at 78 k-points) on 4 vCPUs (AMD EPYC), summing to 28 s.", "Together these used 26 vCPU-minutes."]}}